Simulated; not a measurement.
{"formula": "Cs2NaBi", "space_group": "P6_3/mmc", "property": "lattice thermal conductivity", "of": {"temperature_K": 300}, "method": {"name": "the phonons' Boltzmann equation with three-phonon, four-phonon and isotope scattering, and wave-like tunnelling between branches, on forces from r²SCAN+rVV10", "program": "The DFT code, phono3py 4.13 and FourPhonon 1.3, with our own scripts for the force constants", "known_error": "In our test of r²SCAN near 300 K on 44 crystals that are bonded in three dimensions, it lay typically 13% above single crystals' measured values and 50% above polycrystals', and one in ten was off by a factor of 2."}, "notes": ["The crystal is taken as perfectly ordered, and any mixing of its elements on one kind of site, as in a solid solution, would usually lower the conductivity, and greatly if their masses differ widely.", "The conductivity is a mean over directions, for the perfect lattice as it is at 0 K, whether or not that survives to this temperature.", "The force constants were fitted to the forces in 78 randomly displaced supercells, with Born charges found by perturbation theory with r²SCAN.", "The strongest bonds set the cubic forces' share, which says little of a loosely held atom.", "The carriers' medians are weighted by the heat that each mode carries, and that of the free path needn't be the product of the other two. These medians follow whichever modes still carry the heat, so more scattering can raise them.", "Branches are counted from the lowest at each wavevector.", "The phonons' mesh has 1,183 wavevectors, and a listed mode's share of the heat is that of all its equivalent wavevectors together. The modes nearest Γ also stand for the longer waves that the mesh misses, so their shares, and those of the lowest frequencies, depend on the mesh. The four-phonon rates are sampled at random, so the lifetime and share of a mode that is scattered mostly that way can be far off.", "Tunnelling between branches is in the conductivity, and is left out of the shares of the heat and of the medians.", "Wavevectors q are in the reciprocal axes of the conventional cell.", "The vibrations are calculated without spin–orbit coupling, which can shift them with such heavy atoms.", "The remaining notes are on the crystal's structure and ground state.", "The ground state's two gaps alone don't show whether spin–orbit coupling has inverted the bands.", "Without spin–orbit coupling, the gap in r²SCAN+rVV10 of a compound of Pb, Bi or Po can be far wider than the real one, as it is in PbTe and Bi₂Te₃.", "With spin–orbit coupling a gap in r²SCAN+rVV10 is usually too narrow, unless the bands are inverted, so it needn't be nearer the real one than the gap without."], "values": {"conductivity_W_per_m_K": 0.65, "conductivity_by_axis_W_per_m_K": {"a": 0.66, "b": 0.66, "c": 0.63}, "isotopically_pure_conductivity_W_per_m_K": 0.65, "conductivity_in_100_nm_grains_W_per_m_K": 0.54, "frequency_below_which_heat_is_carried_in_100_nm_grains_cm-1": {"50%": 29, "90%": 55}, "percent_of_heat_by_the_lowest_three_branches_in_100_nm_grains": 49, "lattice_thermal_diffusivity_mm2_per_s": 0.73, "isochoric_heat_capacity_MJ_per_m3_K": 0.88, "heat_carriers": {"median_free_path_nm": 10, "median_speed_km_per_s": 1.1, "median_lifetime_ps": 8.2, "percent_of_heat_capacity_that_carries_half_the_heat": 2.7}, "frequency_below_which_heat_is_carried_cm-1": {"50%": 26, "90%": 54}, "percent_of_heat_by_frequency_cm-1": {"0 to 10": 9, "10 to 20": 28, "20 to 30": 21, "30 to 40": 16, "40 to 50": 12, "50 to 60": 8, "60 to 70": 3, "over 70": 2}, "percent_of_heat_by_branch": {"1": 15, "2": 18, "3": 23, "4": 8, "5": 9, "6": 4, "7 to 24": 23}, "modes_that_carry_the_most_heat": [{"branch": 3, "at": "q = (1/13, 0, 0)", "equivalent_wavevectors": 6, "frequency_cm-1": 11, "speed_km_per_s": 2.2, "lifetime_ps": 64, "percent_of_heat": 5.9}, {"branch": 3, "at": "q = (1/13, 0, 1/7)", "equivalent_wavevectors": 12, "frequency_cm-1": 14, "speed_km_per_s": 2.2, "lifetime_ps": 26, "percent_of_heat": 3.7}, {"branch": 1, "at": "q = (1/13, 0, 1/7)", "equivalent_wavevectors": 12, "frequency_cm-1": 8, "speed_km_per_s": 1.2, "lifetime_ps": 40, "percent_of_heat": 1.8}, {"branch": 1, "at": "q = (1/13, 0, 0)", "equivalent_wavevectors": 6, "frequency_cm-1": 6, "speed_km_per_s": 1.3, "lifetime_ps": 58, "percent_of_heat": 1.7}, {"branch": 2, "at": "q = (1/13, 0, 1/7)", "equivalent_wavevectors": 12, "frequency_cm-1": 8, "speed_km_per_s": 1.3, "lifetime_ps": 32, "percent_of_heat": 1.6}, {"branch": 3, "at": "q = (1/13, 1/13, 1/7)", "equivalent_wavevectors": 12, "frequency_cm-1": 21, "speed_km_per_s": 2.0, "lifetime_ps": 16, "percent_of_heat": 1.6}, {"branch": 3, "at": "q = (1/13, 0, 2/7)", "equivalent_wavevectors": 12, "frequency_cm-1": 19, "speed_km_per_s": 2.0, "lifetime_ps": 14, "percent_of_heat": 1.3}, {"branch": 3, "at": "q = (2/13, 0, 1/7)", "equivalent_wavevectors": 12, "frequency_cm-1": 24, "speed_km_per_s": 2.1, "lifetime_ps": 13, "percent_of_heat": 1.3}], "heat_capacity_weighted_anharmonic_linewidth_percent_of_frequency": 2.9, "cubic_forces_at_classical_thermal_displacements_percent_of_harmonic": 25, "four_phonon_percent_of_heat_carrying_phonons_scattering": 18, "tunnelling_percent_of_conductivity": 7}, "structure": {"cell": {"a": 5.862, "c": 12.492}, "sites": [["Cs", "4f", "1/3", "2/3", 0.5855], ["Na", "2b", 0, 0, 0.25], ["Bi", "2c", "1/3", "2/3", 0.25]], "relaxed_in": "r²SCAN+rVV10", "starting_structure": "a calculated one from the Open Quantum Materials Database"}, "ground_state": {"method": "r²SCAN+rVV10", "program": "dft", "energy_above_hull_meV_per_atom": 0, "magnetic_order": "none"}, "notes_on_the_results": {"notes": ["The conductivity would be 26% higher without four-phonon scattering, and 1% lower in the relaxation-time approximation.", "Our own correction for the longest sound waves, which phono3py's mesh samples poorly, gives 8% of the conductivity.", "The grains' walls are taken to scatter every phonon. The conductivity in grains includes 0.05 W/(m K) of tunnelling, which was calculated again with the walls' scattering added to the modes' widths.", "Tunnelling isn't calculated again for the mean values without four-phonon scattering and with one isotope of each element, but is held at 0.05 W/(m K).", "By the fitted force constants, the lowest optical mode at Γ is 27 cm⁻¹, moving the atoms mostly perpendicular to c, with 61% of its kinetic energy on Bi and 34% on Cs; and the lowest mode of the waves that double the cell, at A, is 17 cm⁻¹, moving the atoms mostly perpendicular to c, with 49% of its kinetic energy on Cs and 46% on Bi. Under 40 cm⁻¹ the fit can be off by tens of cm⁻¹, and can hide a weak instability. A mode can be low because its atoms are heavy, so these shares needn't show which atom is held most loosely.", "A separate calculation of its harmonic spectrum, by frozen waves, found no imaginary mode at its own wavevectors."]}, "run_times": {"this_property": ["Drawing of randomly displaced supercells: 1 s on 4 vCPUs (AMD EPYC).", "r²SCAN+rVV10 single point, 82 runs: from 9 s (24 atoms, 18 k-points) to 1.7 min (40 atoms, 36 k-points) on 16 vCPUs, summing to 47 min.", "r²SCAN DFPT permittivity and Born charges with their ground state (8 atoms, 147 k-points, further k-points of its own for the field's response): 21 s on 16 vCPUs (AMD EPYC).", "phono3py and FourPhonon, phonon Boltzmann transport with three-phonon scattering and randomly sampled four-phonon processes, after a fit of force constants to given forces (8 atoms, 1,183 three-phonon q-points): 95 s on 16 vCPUs (AMD EPYC).", "Together these used 13 vCPU-hours."]}}